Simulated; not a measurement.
{"film": "amorphous In–Zn oxide (In:Zn = 1:1)", "defect": "an oxygen vacancy", "method": "Plane-wave PAW DFT in VASP 6.6.1, with the potentials In_d, Ga_d_GW, Zn, O and H, at 450 eV, in a periodic amorphous cell of about 72 metal atoms, made self-consistent at the one k-point (¼, ¼, ¼). Each run begins with a rough one in PBEsol, which in a charged cell gives a BRMIX warning, as it starts from neutral atoms. Every run is a single point at a structure that r²SCAN relaxed in our DFT code, in a cell that a learned potential had quenched. A defect's structure is a minimum from a search about one site. It needn't be the lowest there, nor its charge the stable one. The cell has one defect for about 100 O, and a uniform background cancels any charge. Its O are matched to the perfect film's by the least movement, which also names any vacant site, and a distance from the defect is from the nearest of that site and its H. The O K edge is the absorption of X-rays by one O's 1s electron, in the dipole approximation, as the mean of three polarisations. The cell is made self-consistent, without spin, with a whole 1s electron or half of one taken from that O and from the cell, in the meta-GGA r²SCAN or LAK. With that density held, the empty levels are found at four special k-points. A line's energy is its level, plus the cost in total energy of the whole hole in the same functional, plus one constant for each method, which puts crystalline ZnO's highest peak at 537.6 eV, the median of seven published spectra, which span 1.1 eV. Lines are Gaussians, 1 eV wide at half height, and there are no vibrations or excitations of a second electron. Everything is for 528 to 548 eV. The edge is where the cross-section first reaches 0.25 Mb, the mean energy is weighted by it, and a peak is a maximum that stands out by 3% of the highest. An initial-state shift is the depth of r²SCAN's 1s level with no hole, less the mean in the perfect cell. For that, the levels of the half of the atoms that lie furthest from the defect are aligned with the perfect cell's. The O is the hydroxyl's, or at a vacancy the one within 4 Å whose level the vacancy changes most, up or down. It's compared with the O at the same site of the perfect film. A film's spectrum would be the mean over all its O. In, Ga and Zn count as bonded to O within 2.65, 2.35 and 2.5 Å, and to H within 2.45, 2.2 and 2.25, and H to O within 1.3.", "film's_making": "The film is modelled by 7 cubic, periodic and stoichiometric cells of 162 atoms, with no surface and no hydrogen of their own. A learned potential cooled each from a melt, at 10 K/ps from 1,900 to 700 K, at no pressure. 5 more of this film's cells were dropped for beginning to crystallise. r²SCAN relaxed the cells to zero pressure, though a cube keeps a shear stress of about 1 GPa, and aged them: it put a vacancy (neutral, and +2) or a proton at each O, or a hydride beside each metal atom, relaxed, undid that and relaxed again, and kept any form that was over 0.04 eV lower with no O–O or metal–metal bond. A wider search can still find lower ones. A sputtered or ALD film isn't made so, and its structure may differ.", "known_errors": "At three sites in r²SCAN with a whole hole, a 3×3×3 mesh in place of the four k-points changed the cross-section by 1% on average, and moved the edge and peaks by at most 0.1 eV, though a faint peak can come or go. No larger cell was tried, and no second code has repeated a spectrum.", "lab_check": "Six measured peaks of crystalline β-Ga₂O₃, In₂O₃ and Mg(OH)₂ were compared with our nearest ones. On the scale that we had fixed beforehand, from the highest peaks of ZnO and MgO, r²SCAN's with a whole hole were 1.0 eV off on average, or 30% of the peaks' spacing, which misses our bar of 15%. That matched different peaks of MgO, so after seeing the spectra we set the scale here on ZnO alone. On it the miss is 0.5 eV (15%) with a whole hole in either functional, which is no fresh test. Half a hole does as well on the oxides, but gives no separate first peak in the hydroxide. The heights weren't checked, and we found no measured spectrum of a film like these or of a defect.", "series": "O K edges: oxygen vacancies in amorphous In–Zn oxide (In:Zn = 1:1)", "cell": {"name": "cell 2, site 135", "atoms_with_no_defect": "In36 Zn36 O90", "side_Å": 12.77, "film's_density_g/cm³": 6.32}, "charge": "0", "metals_about_the_vacant_site_in_the_perfect_film": "In4", "atoms_within_4_Å_of_the_defect_or_described_below,_by_their_numbers_in_this_cell,_xyz_in_Å": "the vacant site: 0.00 0.00 0.00; In 6: 1.83 0.53 0.21; In 34: -0.17 -0.76 -1.97; In 5: -0.35 -1.55 1.58; O 77: -1.14 -2.02 -0.40; In 4: -1.05 2.10 -0.21; O 74: -1.52 1.25 1.60; O 80: 1.84 -1.67 0.87; O 149: -1.32 1.00 -2.04; O 139: 0.99 2.57 -0.36; O 132: 2.46 0.89 2.12; O 137: 1.56 -1.88 -2.34; Zn 57: 2.00 -2.78 -0.70; O 117: 0.32 -0.81 3.44; Zn 47: 1.73 2.26 -2.18; O 130: 3.20 0.93 -1.39; O 81: 1.13 0.72 -3.48; O 152: -2.42 -1.54 2.44; In 0: -3.33 -2.04 -0.11", "about_this_form": ["In r²SCAN this form's highest filled level lies over the conduction edge or within 0.3 eV of it, so in a larger cell the band may take its electrons."], "O": "atom 74", "is": "the most changed O within 4 Å", "neighbours_(and_how_many_O_each_metal_has)": "In at 2.05 Å (5 O), In at 2.09 Å (5 O), In at 2.18 Å (6 O)", "from_the_defect_Å": 2.54, "in_the_perfect_film": "In at 2.05 Å (5 O), In at 2.05 Å (5 O), In at 2.08 Å (6 O)", "moved_from_there_Å": 0.39, "initial-state_shift_in_r²SCAN_eV": -0.04, "of_which_the_change_from_the_perfect_film_eV": 0.4, "absorption_in_the_perfect_film": {"cross-section_in_Mb_at_every_0.5_eV_from_528_eV": {"r²SCAN, whole hole": "0.00 0.00 0.00 0.00 0.01 0.04 0.10 0.21 0.36 0.56 0.74 0.78 0.76 0.78 0.84 0.78 0.72 0.73 0.75 0.79 0.80 0.83 0.76 0.57 0.44 0.39 0.36 0.33 0.29 0.28 0.31 0.32 0.34 0.36 0.39 0.40 0.39 0.37 0.36 0.38 0.41", "r²SCAN, half a hole": "0.00 0.00 0.00 0.01 0.04 0.09 0.15 0.23 0.37 0.54 0.66 0.76 0.79 0.81 0.83 0.84 0.87 0.88 0.91 0.91 0.97 1.08 0.98 0.74 0.60 0.55 0.49 0.40 0.37 0.39 0.38 0.38 0.40 0.42 0.44 0.43 0.41 0.39 0.40 0.44 0.45", "LAK, whole hole": "0.00 0.00 0.00 0.00 0.01 0.04 0.11 0.21 0.36 0.56 0.71 0.76 0.78 0.82 0.87 0.77 0.70 0.71 0.71 0.74 0.74 0.77 0.73 0.56 0.43 0.38 0.35 0.32 0.28 0.27 0.30 0.32 0.33 0.36 0.39 0.40 0.39 0.36 0.35 0.38 0.41"}, "peaks_in_eV_(and_Mb)": {"r²SCAN, whole hole": "535.0 (0.84), 538.5 (0.83), 545.5 (0.40)", "r²SCAN, half a hole": "538.6 (1.08), 545.1 (0.44)", "LAK, whole hole": "534.9 (0.87), 538.6 (0.78), 545.4 (0.40)"}, "edge_eV": {"r²SCAN, whole hole": 531.66, "r²SCAN, half a hole": 531.59, "LAK, whole hole": 531.64}, "mean_energy_eV": {"r²SCAN, whole hole": 538.47, "r²SCAN, half a hole": 538.64, "LAK, whole hole": 538.45}}, "absorption_with_the_defect": {"cross-section_in_Mb_at_every_0.5_eV_from_528_eV": {"r²SCAN, whole hole": "0.00 0.00 0.00 0.00 0.03 0.08 0.17 0.33 0.62 0.90 0.89 0.78 0.72 0.66 0.64 0.59 0.59 0.69 0.81 0.82 0.76 0.71 0.62 0.51 0.43 0.38 0.33 0.30 0.27 0.25 0.27 0.28 0.30 0.35 0.38 0.39 0.40 0.39 0.38 0.41 0.43", "r²SCAN, half a hole": "0.00 0.00 0.01 0.04 0.08 0.14 0.23 0.42 0.73 0.91 0.88 0.88 0.82 0.78 0.73 0.66 0.69 0.82 0.95 0.96 0.96 0.96 0.81 0.65 0.56 0.48 0.42 0.36 0.32 0.32 0.32 0.33 0.37 0.41 0.42 0.43 0.41 0.40 0.41 0.44 0.48", "LAK, whole hole": "0.00 0.00 0.00 0.00 0.03 0.09 0.18 0.35 0.63 0.87 0.86 0.78 0.71 0.65 0.62 0.57 0.58 0.69 0.79 0.78 0.71 0.67 0.60 0.50 0.42 0.37 0.33 0.30 0.27 0.25 0.26 0.28 0.30 0.34 0.37 0.39 0.40 0.39 0.39 0.41 0.43"}, "peaks_in_eV_(and_Mb)": {"r²SCAN, whole hole": "532.7 (0.93), 537.2 (0.83)", "r²SCAN, half a hole": "532.5 (0.92), 538.3 (0.97), 545.4 (0.43)", "LAK, whole hole": "532.7 (0.89), 537.2 (0.80)"}, "edge_eV": {"r²SCAN, whole hole": 531.28, "r²SCAN, half a hole": 531.09, "LAK, whole hole": 531.25}, "mean_energy_eV": {"r²SCAN, whole hole": 538.2, "r²SCAN, half a hole": 538.16, "LAK, whole hole": 538.21}}, "change_from_the_perfect_film_eV": {"edge": {"r²SCAN, whole hole": -0.38, "r²SCAN, half a hole": -0.5, "LAK, whole hole": -0.39}, "mean energy": {"r²SCAN, whole hole": -0.27, "r²SCAN, half a hole": -0.47, "LAK, whole hole": -0.24}}, "run_times": ["r²SCAN ground state, with core levels and field gradients, in VASP, 2 runs (161 to 162 atoms): 490 to 1,083 s each on 16 vCPUs (AMD EPYC).", "r²SCAN single point with a core hole, and its absorption at that density, in VASP, 2 runs (161 to 162 atoms): 1,832 to 1,915 s each on 16 vCPUs (Intel Xeon).", "r²SCAN single point with half a core hole, and its absorption at that density, in VASP, 2 runs (161 to 162 atoms): 1,667 to 2,084 s each on 16 vCPUs (AMD EPYC, Intel Xeon).", "LAK single point with a core hole, and its absorption at that density, in VASP, 2 runs (161 to 162 atoms): 1,753 to 2,058 s each on 16 vCPUs (AMD EPYC, Intel Xeon).", "LAK ground state, with core levels and field gradients, in VASP, 2 runs (161 to 162 atoms): 742 to 852 s each on 16 vCPUs (AMD EPYC)."]}